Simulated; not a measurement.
{"formula": "Sr2TiTaO6", "space_group": "P4/mmm", "property": "plasma frequency and Fermi velocity", "method": {"name": "r²SCAN+U (U = 1.4 eV on Ti)", "program": "The DFT code and BoltzTraP2 26.3.1", "known_error": "In our tests on 28 metals, its plasma frequencies missed the measured ones by 13% in the median and were mostly too high, most of all in the magnets Fe and FeSn, at 1.7 and 2.6 times the measured."}, "notes": ["BoltzTraP2 interpolated the bands from 546 irreducible k-points. The sums over the Fermi surface are at 300 K, without spin–orbit coupling. The plasma frequency is Drude's, unscreened. All electrons are taken to have one mean free path λ, which isn't calculated. Correlations that make electrons heavier are left out.", "These figures depend on the U, and this method can leave a real Mott insulator metallic.", "These are the figures of the magnetic order that is given, and can change much with that order.", "The remaining notes are on the crystal's structure and ground state.", "r²SCAN+U can choose the wrong magnetic order, or give one to a crystal that really has none.", "A U can give moments to a compound with one d electron that really has none, as it does the metal SrVO₃, and VO₂, whose ions really pair."], "caution": "Some of these results are doubtful; see the notes after them.", "structure": {"cell": {"a": 3.979, "c": 8.007}, "sites": [["Sr", "2g", 0, 0, 0.2301], ["Ti", "1c", 0.5, 0.5, 0], ["Ta", "1d", 0.5, 0.5, 0.5], ["O", "2e", 0, 0.5, 0.5], ["O", "2f", 0, 0.5, 0], ["O", "2h", 0.5, 0.5, 0.254]], "relaxed_in": "r²SCAN+U (U = 1.4 eV on Ti)", "starting_structure": "a calculated one from the Alexandria database"}, "values": {"plasma_frequency_eV": 2.65, "rms_fermi_velocity_1e5_m_per_s": 5.07, "resistivity_times_mean_free_path_1e-16_ohm_m2": 36.6, "lowest_plasma_frequency_eV": 0.09, "highest_plasma_frequency_eV": 3.25, "resistivity_times_mean_free_path_along_best_axis_1e-16_ohm_m2": 24.4, "resistivity_times_mean_free_path_along_worst_axis_1e-16_ohm_m2": null}, "ground_state": {"method": "r²SCAN+U", "program": "dft", "energy_above_hull_meV_per_atom": 26, "magnetic_order": "antiferromagnetic"}, "notes_on_the_results": {"notes": ["The plasma frequency is 3.25 eV in the ab plane and 0.09 along c, with a root mean square of 2.65. On their own k-mesh, these sums have 0.13 states per eV and atom at the Fermi level.", "The resistivity times λ is 24.4 × 10⁻¹⁶ Ω m² in the ab plane and 29000 along c, with a harmonic mean of 36.6. A product of over 999 isn't given as a value, since it is only rough, and the k-mesh's noise can make it far too low.", "A plasma frequency under 0.2 eV may be mostly the k-mesh's noise.", "The remaining notes are on the crystal's structure and ground state.", "The crystal lies 26 meV per atom above another structure of this formula, one from Alexandria in space group P-1.", "The crystal comes out as a metal with its U, which suits insulators: a U favours moments, and an order of charges or orbitals that would open a gap can be missed."]}, "run_times": {"this_property": ["r²SCAN+U single point with band energies, 7 runs (20 atoms, 324 k-points, spin-polarised): from 25 s (bands at 40 k-points) to 97 s (bands at 320 k-points) on 16 vCPUs, summing to 6.6 min.", "BoltzTraP2, band interpolation and Boltzmann transport, 4 runs (20 atoms, 16 bands): from 5 s (98 irreducible k-points) to 7 s (546 irreducible k-points) on 4 vCPUs (AMD EPYC), summing to 24 s.", "Together these used 1.8 vCPU-hours."]}}